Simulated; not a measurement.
{"formula": "C16H14Cl2O3", "space_group": "P2_1", "property": "electric field gradients and quadrupole couplings", "method": {"name": "r²SCAN+rVV10", "program": "dft", "known_error": "In our tests on 74 crystals, 83 quadrupole couplings of various elements lay typically 10% from the measured ones, and within 25% four times in five, though small ones can be far off."}, "notes": ["The gradients are for atoms at rest. Vzz is the tensor's principal value of largest size. A coupling is the size of eQVzz/h, for the isotope's tabulated quadrupole moment Q (Stone, IAEA, INDC(NDS)-0833, 2021). A site's number counts its element's sites in the structure's order.", "Our tests had no ²H. Where water or a CH₃, NH₃ or NH₄ group turns, a measured coupling is an average, and can be far smaller.", "The remaining notes are on the crystal's structure and ground state.", "In a crystal of molecules, the gap in r²SCAN+rVV10 was typically 35 to 45% narrower than by G₀W₀ in our tests."], "caution": "Some of these results are doubtful; see the notes after them.", "structure": {"cell": {"a": 3.89, "b": 13.122, "c": 13.139, "beta": 91.09}, "sites": [["C", "2a", -0.0078, 0, 0.3125], ["C", "2a", 0.0284, 0.5667, 0.4071], ["C", "2a", 0.0327, 0.4747, 0.2476], ["C", "2a", 0.0415, 0.9967, 0.4173], ["C", "2a", 0.0833, 0.5733, 0.5191], ["C", "2a", 0.112, 0.479, 0.3524], ["C", "2a", 0.1197, 0.1496, 0.6463], ["C", "2a", 0.1297, 0.0525, 0.8067], ["C", "2a", 0.1903, 0.581, 0.7292], ["C", "2a", 0.2083, 0.0407, 0.918], ["C", "2a", 0.2108, 0.1422, 0.7515], ["C", "2a", 0.2593, 0.6549, 0.5644], ["C", "2a", 0.2911, 0.3905, 0.4014], ["C", "2a", 0.3156, 0.6587, 0.669], ["C", "2a", 0.3338, 0.8095, 0.0646], ["C", "2a", 0.3972, 0.2294, 0.7954], ["H", "2a", 0.0959, 0.9406, 0.2649], ["H", "2a", 0.0875, 0.9725, 0.9475], ["H", "2a", 0.1205, 0.1061, 0.9613], ["H", "2a", 0.1298, 0.3222, 0.4009], ["H", "2a", 0.1062, 0.8298, 0.1074], ["H", "2a", 0.1811, 0.9328, 0.4497], ["H", "2a", 0.2938, 0.2829, 0.6429], ["H", "2a", 0.2662, 0.7883, 0.9869], ["H", "2a", 0.3636, 0.7144, 0.5173], ["H", "2a", 0.3645, 0.4069, 0.4796], ["H", "2a", 0.4621, 0.72, 0.7036], ["H", "2a", 0.4851, 0.0348, 0.9321], ["H", "2a", 0.5206, 0.3718, 0.3587], ["H", "2a", 0.5106, 0.874, 0.0663], ["O", "2a", 0.1778, 0.2348, 0.5939], ["O", "2a", 0.4593, 0.3083, 0.7475], ["O", "2a", 0.5023, 0.2207, 0.892], ["Cl", "2a", 0.1452, 0.3619, 0.1848], ["Cl", "2a", 0.2742, 0.5845, 0.8598]], "relaxed_in": "r²SCAN+rVV10", "starting_structure": "a measured one from the Crystallography Open Database"}, "values": {"sites": {"C1": {"Vzz_1e21_V_per_m2": 2.59, "asymmetry": 0.23}, "C2": {"Vzz_1e21_V_per_m2": 1.32, "asymmetry": 0.46}, "C3": {"Vzz_1e21_V_per_m2": 3.71, "asymmetry": 0.56}, "C4": {"Vzz_1e21_V_per_m2": 2.69, "asymmetry": 0.12}, "C5": {"Vzz_1e21_V_per_m2": 2.12, "asymmetry": 0.68}, "C6": {"Vzz_1e21_V_per_m2": 3.01, "asymmetry": 0.14}, "C7": {"Vzz_1e21_V_per_m2": -3.24, "asymmetry": 0.38}, "C8": {"Vzz_1e21_V_per_m2": 2.76, "asymmetry": 0.14}, "C9": {"Vzz_1e21_V_per_m2": -3.7, "asymmetry": 0.74}, "C10": {"Vzz_1e21_V_per_m2": 1.21, "asymmetry": 0.6}, "C11": {"Vzz_1e21_V_per_m2": -0.67, "asymmetry": 0.58}, "C12": {"Vzz_1e21_V_per_m2": 3.01, "asymmetry": 0.1}, "C13": {"Vzz_1e21_V_per_m2": 1.04, "asymmetry": 0.6}, "C14": {"Vzz_1e21_V_per_m2": 2.52, "asymmetry": 0.23}, "C15": {"Vzz_1e21_V_per_m2": 5.05, "asymmetry": 0.09}, "C16": {"Vzz_1e21_V_per_m2": -3.14, "asymmetry": 0.9}, "H1": {"Vzz_1e21_V_per_m2": 2.87, "asymmetry": 0.07, "isotope": "2H", "quadrupole_coupling_size_MHz": 0.198, "highest_NQR_line_MHz": 0.152}, "H2": {"Vzz_1e21_V_per_m2": 2.85, "asymmetry": 0.04, "isotope": "2H", "quadrupole_coupling_size_MHz": 0.197, "highest_NQR_line_MHz": 0.15}, "H3": {"Vzz_1e21_V_per_m2": 2.84, "asymmetry": 0.03, "isotope": "2H", "quadrupole_coupling_size_MHz": 0.196, "highest_NQR_line_MHz": 0.149}, "H4": {"Vzz_1e21_V_per_m2": 2.73, "asymmetry": 0.03, "isotope": "2H", "quadrupole_coupling_size_MHz": 0.188, "highest_NQR_line_MHz": 0.143}, "H5": {"Vzz_1e21_V_per_m2": 2.77, "asymmetry": 0.09, "isotope": "2H", "quadrupole_coupling_size_MHz": 0.191, "highest_NQR_line_MHz": 0.148}, "H6": {"Vzz_1e21_V_per_m2": 2.91, "asymmetry": 0.06, "isotope": "2H", "quadrupole_coupling_size_MHz": 0.201, "highest_NQR_line_MHz": 0.154}, "H7": {"Vzz_1e21_V_per_m2": 2.52, "asymmetry": 0.21, "isotope": "2H", "quadrupole_coupling_size_MHz": 0.174, "highest_NQR_line_MHz": 0.14}, "H8": {"Vzz_1e21_V_per_m2": 2.75, "asymmetry": 0.09, "isotope": "2H", "quadrupole_coupling_size_MHz": 0.19, "highest_NQR_line_MHz": 0.147}, "H9": {"Vzz_1e21_V_per_m2": 2.88, "asymmetry": 0.08, "isotope": "2H", "quadrupole_coupling_size_MHz": 0.199, "highest_NQR_line_MHz": 0.153}, "H10": {"Vzz_1e21_V_per_m2": 2.88, "asymmetry": 0.04, "isotope": "2H", "quadrupole_coupling_size_MHz": 0.199, "highest_NQR_line_MHz": 0.151}, "H11": {"Vzz_1e21_V_per_m2": 2.88, "asymmetry": 0.08, "isotope": "2H", "quadrupole_coupling_size_MHz": 0.199, "highest_NQR_line_MHz": 0.153}, "H12": {"Vzz_1e21_V_per_m2": 2.82, "asymmetry": 0.04, "isotope": "2H", "quadrupole_coupling_size_MHz": 0.195, "highest_NQR_line_MHz": 0.148}, "H13": {"Vzz_1e21_V_per_m2": 2.8, "asymmetry": 0.03, "isotope": "2H", "quadrupole_coupling_size_MHz": 0.193, "highest_NQR_line_MHz": 0.146}, "H14": {"Vzz_1e21_V_per_m2": 2.72, "asymmetry": 0.11, "isotope": "2H", "quadrupole_coupling_size_MHz": 0.188, "highest_NQR_line_MHz": 0.146}, "O1": {"Vzz_1e21_V_per_m2": 13.7, "asymmetry": 0.4, "isotope": "17O", "quadrupole_coupling_size_MHz": 8.5, "highest_NQR_line_MHz": 2.47}, "O2": {"Vzz_1e21_V_per_m2": -12.8, "asymmetry": 0.37, "isotope": "17O", "quadrupole_coupling_size_MHz": 7.91, "highest_NQR_line_MHz": 2.32}, "O3": {"Vzz_1e21_V_per_m2": 16.1, "asymmetry": 0.31, "isotope": "17O", "quadrupole_coupling_size_MHz": 9.98, "highest_NQR_line_MHz": 2.94}, "Cl1": {"Vzz_1e21_V_per_m2": 35.0, "asymmetry": 0.14, "Vzz_axis": "towards a neighbouring C", "isotope": "35Cl", "quadrupole_coupling_size_MHz": 69.1, "highest_NQR_line_MHz": 34.7}, "Cl2": {"Vzz_1e21_V_per_m2": 34.0, "asymmetry": 0.1, "Vzz_axis": "towards a neighbouring C", "isotope": "35Cl", "quadrupole_coupling_size_MHz": 67.2, "highest_NQR_line_MHz": 33.7}}}, "ground_state": {"method": "r²SCAN+rVV10", "program": "dft", "energy_above_hull_meV_per_atom": 199, "magnetic_order": "none"}, "notes_on_the_results": {"notes": ["By Löwdin's projections, Cl1's p orbital along the axis of Vzz holds 1.29 electrons, and the two across it 1.94 each on average; Cl2's p orbital along the axis of Vzz holds 1.29 electrons, and the two across it 1.94 each on average. These counts move charge from anions to cations, so they compare only between sites with like neighbours, and to about 0.03 electron. In our tests such counts followed large changes of a gradient, but not always those of about 10%.", "Where the asymmetry is near 1, Vzz's sign and axis say little.", "The remaining notes are on the crystal's structure and ground state.", "Its volume ends 8% smaller than in the measured structure from which it began. The calculation leaves out thermal and zero-point expansion."]}, "run_times": {"this_property": ["r²SCAN+rVV10 single point with electric field gradients (70 atoms, 56 k-points): 31 s on 16 vCPUs (AMD EPYC).", "r²SCAN+rVV10 single point (70 atoms, 56 k-points): 52 s on 16 vCPUs (AMD EPYC).", "Together these used 22 vCPU-minutes."]}}